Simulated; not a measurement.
{"defect": "La in place of Hf", "place": "8.4 Å from the electrode's outer plane at interface 1, in the monoclinic HfO₂", "stack": "monoclinic HfO₂(001) between TaC(001) electrodes", "series": ["La in place of the oxide's cation, in a stack of monoclinic HfO₂(001) between TaC(001) electrodes, by its depth", "Impurities in place of the oxide's cation in the middle of the oxide, in a stack of monoclinic HfO₂(001) between TaC(001) electrodes, by the element", "La in place of the oxide's cation in the middle of the oxide, for monoclinic HfO₂ between electrodes, by the electrode"], "model": "The clean cell has 310 atoms and an area of 132 Å², with sides of 11.5 and 11.6 Å. It repeats the electrode and the oxide with no vacuum, so it's a shorted capacitor with two interfaces, whose outer planes of metal are 19.3 Å apart. The electrode is 5 atomic planes of rock-salt TaC(001). It's strained by +1.8% and +0.5% in the plane, to fit the oxide, which has r²SCAN's lattice. The oxide has its exact formula, with no further oxygen for the electrode. From interface 1 to 2, its planes of 10 cations have 13, 17, 20, 20, 20, 18 and 12 O atoms before, between and after them. The electrode has drawn O outwards, so that the oxide's outer layers are rebuilt and have O vacancies of their own. The learned potential PET-MAD annealed its faces from 2200 K, with springs that kept the electrode whole and the layers from mixing. r²SCAN took the lowest of 2 such stacks, tried 14 local disturbances on it (none of the last round lowered it by over 0.06 eV), and relaxed its atoms and period. It is one model, and a real interface has many structures. ", "method": "Plane-wave PAW DFT, with waves that fade out about a cutoff of 510 eV and end at 561, a shifted 2×2×1 k-mesh and 0.2 eV of Gaussian smearing, extrapolated to none. The meta-GGA r²SCAN and the screened hybrid HSE06 each relaxed all the atoms, and the meta-GGA LAK is a single point on r²SCAN's structures. Each functional's last run had a search for lower electronic states, and a free spin unless a note says otherwise. A hybrid gives the oxide the widest gap of these, and is the least suited to the metal. The learned potential PET-MAD relaxed 14 starts at this site. r²SCAN relaxed 1 of the resulting forms, and then the lowest with its ions moved as for a higher and a lower charge. HSE06 began from r²SCAN's lowest, from any near rival of another charge, and with those moves if a level lay near the Fermi level. Before r²SCAN's lowest form was chosen, another learned potential relaxed 64 distortions of the best so far, which gave no new form to try. The lattice is the clean stack's. Every formation energy includes r²SCAN's step to a 4×4×1 mesh, which is +0.01 eV. The oxide's band edges are its bulk's in the same functional, lined up by the potential at its inner atoms. The cell is neutral, so any charge on the defect comes from the electrodes, whose Fermi level sets it. Every value is for this cell's 7.5 × 10¹³ defects per cm², with no correction to a lone defect. Inside the oxide that density favours smaller charges, lowers a positive defect's levels and raises a negative one's. No value has vibrations or temperature.", "known_errors": "Against 10 measured barriers for electrons, in stacks with stoichiometric interfaces, HSE06 was 1.34 eV off on average (42% of their size), mostly too low. That failed our check, as it did no better between like cases than predicting no change. Against 8 measured barriers for electrons, in stacks with oxidised interfaces, HSE06 was 0.80 eV off on average (25% of their size), mostly too low. That failed our check, as it did no better between like cases than predicting no change. A defect's shift of the barrier had the measured sign in 9 of 9 cases in HSE06, as a median over sites, though 7 of those medians were under 0.1 eV. No formation energy or size of a shift was checked. Where this model's barriers differ from a real gate's, a defect inside the oxide can take another charge there, and its energy differs by about its charge times that. In r²SCAN, doubling the cell's area (at one k-point) lowered the formation energies of charged defects inside the oxide by 0.07 to 0.21 eV in HfO₂ (four cases, averaging 3.5% of their mean size) and by 0.4 to 0.5 eV in SiO₂ (three, 23%). It moved two in amorphous Al₂O₃ by −0.1 and +0.7 eV, the second of which had rebuilt the small cell's glass, and two at an interface by up to 0.06 eV. A harder search, from other random starts, agreed within 0.02 eV in 22 of 23 sampled cases, and lowered one O vacancy in a glass by 1.4 eV (23%). Both used only PET-MAD. Further starts from another learned potential lowered 5 of 50 cases by over 0.1 eV, by a median of 0.4 eV (19%) and up to 4.8, and the method says whether this case had those. No search annealed, so a lower form can still be missed, above all in a glass.", "conventions": "A formation energy exchanges atoms with double hcp La and hcp Hf. A solid element has its r²SCAN structure and no spin, and a hybrid's energy for a metal is a doubtful zero. Edges and peaks count from the Fermi level, and the near atoms' places from the defect, with z rising through the oxide from interface 1 to 2. The barrier runs from the Fermi level to the oxide's conduction edge, and HSE06's is for its own relaxed stack. The bands' shift fades towards a far electrode because the two are shorted. A peak is one in the density of Kohn–Sham states on the oxide's atoms near the defect, between −5 and +2.8 eV, and isn't a charge transition level. An orbital of both spins that lay wholly on those atoms would count as two states. The defect's charge state counts from the clean site, and is inferred from the count of electrons, the spin and the electrode's gain of Bader electrons, where those agree. Other charge states are given if they were found within 0.7 eV in r²SCAN, or 0.35 in HSE06. The electrode's gain is a tenth to four fifths of the charge, since the oxide's polarisation offsets part of it, and its outer layer can take part.", "the_site_in_the_clean_stack_in_r²SCAN": [{"atom": "Hf209", "bonds_angstrom": ["O 2.02", "O 2.08", "O 2.13", "O 2.15", "O 2.17", "O 2.26", "O 2.27"], "bader_charge": 2.73}], "formation_energy_eV": {"HSE06": 0.18, "LAK": 0.26, "r²SCAN": 0.18}, "inferred_charge_state": {"HSE06": "−1", "LAK": "−1", "r²SCAN": "−1"}, "agreement_of_the_functionals": {"formation_energy": "the same sign in all, with a spread of 0.08 eV, or 39% of its mean size"}, "relaxed_structure": {"HSE06": {"bonds_angstrom": {"La311": {"O200": 2.23, "O215": 2.28, "O194": 2.36, "O230": 2.4, "O219": 2.44, "O224": 2.47, "O189": 2.48}}, "largest_move_of_a_host_atom_angstrom": {"within 5 Å": 0.35, "beyond": 0.12}, "near_atoms_angstrom": {"La311": [0.0, 0.0, 0.0], "O200": [-1.84, -0.85, -0.93], "O215": [-0.89, 1.97, 0.72], "O194": [1.49, 1.09, -1.46], "O230": [-1.21, -0.46, 2.02], "O219": [0.92, -1.9, 1.23], "O224": [1.85, 0.82, 1.42], "O189": [-1.73, -1.67], "O185": [-1.03, 2.29, -2.05], "Hf203": [3.2, 1.12, -0.32], "Hf235": [-2.04, 1.39, 2.36], "Hf180": [-1.27, -2.05, -2.54], "Hf204": [0.82, -3.41, -0.2], "Hf233": [2.55, -0.93, 2.4], "Hf240": [-0.59, -2.18, 2.83], "O213": [3.6, -0.66, 0.54], "Hf174": [1.97, -0.77, -3.12]}}, "r²SCAN": {"bonds_angstrom": {"La311": {"O200": 2.23, "O215": 2.29, "O194": 2.36, "O230": 2.41, "O219": 2.46, "O224": 2.48, "O189": 2.49}}, "largest_move_of_a_host_atom_angstrom": {"within 5 Å": 0.37, "beyond": 0.12}}}, "electrons": {"HSE06": {"those_edges_as_the_layer_of_defects_shifts_them_eV": {"valence": -4.42, "conduction": 1.26}, "peaks_that_it_adds_in_that_gap": "none found", "bader_electrons_gained_by_the_electrode": -0.36, "bader_charges": {"La311": 2.19, "O200": -1.35, "O215": -1.35, "O194": -1.4, "O230": -1.35, "O219": -1.4, "O224": -1.39}, "their_changes_from_the_clean_stack": {"O200": 0.01, "O215": 0.01, "O194": 0.01, "O230": 0.01, "O219": 0.01, "O224": 0.01}, "spin_on_the_near_atoms_muB": 0.0, "shift_of_the_oxide's_bands_eV_by_distance_from_that_interface": {"4 Å": 0.14, "7 Å": 0.26, "10 Å": 0.27, "13 Å": 0.2, "15 Å": 0.13}}, "LAK": {"those_edges_as_the_layer_of_defects_shifts_them_eV": {"valence": -3.86, "conduction": 0.94}, "peaks_that_it_adds_in_that_gap": "none found", "bader_electrons_gained_by_the_electrode": -0.37, "bader_charges": {"La311": 2.17, "O200": -1.34, "O215": -1.35, "O194": -1.4, "O230": -1.35, "O219": -1.4, "O224": -1.4}, "their_changes_from_the_clean_stack": {"O200": 0.02, "O215": 0.01, "O194": 0.01, "O230": 0.01, "O219": 0.01, "O224": 0.02}, "spin_on_the_near_atoms_muB": 0.0, "shift_of_the_oxide's_bands_eV_by_distance_from_that_interface": {"4 Å": 0.14, "7 Å": 0.25, "10 Å": 0.26, "13 Å": 0.2, "15 Å": 0.12}}, "r²SCAN": {"those_edges_as_the_layer_of_defects_shifts_them_eV": {"valence": -3.71, "conduction": 0.87}, "peaks_that_it_adds_in_that_gap": "none found", "bader_electrons_gained_by_the_electrode": -0.35, "bader_charges": {"La311": 2.15, "O200": -1.32, "O215": -1.33, "O194": -1.38, "O230": -1.32, "O219": -1.38, "O224": -1.37}, "their_changes_from_the_clean_stack": {"O200": 0.02, "O215": 0.01, "O194": 0.01, "O230": 0.02, "O219": 0.01, "O224": 0.02}, "spin_on_the_near_atoms_muB": 0.0, "shift_of_the_oxide's_bands_eV_by_distance_from_that_interface": {"4 Å": 0.14, "7 Å": 0.25, "10 Å": 0.25, "13 Å": 0.19, "15 Å": 0.12}}}, "run_times": ["search of the defect's forms with the learned potential PET-MAD (310 atoms): 246 s on 16 vCPUs (AMD EPYC).", "relaxation with r²SCAN, 4 runs (310 atoms): 148 to 2,948 s each on 32 vCPUs (AMD EPYC, AMD EPYC 9755, Intel Xeon).", "single point with r²SCAN, 4 runs (310 atoms): 524 to 1,643 s each on 32 vCPUs (AMD EPYC, AMD EPYC 9755, Intel Xeon).", "relaxations with a learned potential, and not DFT (310 atoms): 11 s on one shared H100.", "single point with HSE06, 2 runs (310 atoms): 305 to 309 s each on one H200.", "relaxation with HSE06 (310 atoms): 54 s on one H200.", "relaxation with HSE06 (310 atoms): 89 s on one H100.", "single point with HSE06 (310 atoms): 389 s on one H100.", "single point with LAK, 2 runs (310 atoms): 1,358 to 4,588 s each on 32 vCPUs (AMD EPYC, AMD EPYC 9755)."]}